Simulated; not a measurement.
{"formula": "Na2CeSb2S6", "space_group": "C2/m", "property": "point defect", "of": {"defect": "Y on Ce's site"}, "method": {"name": "r²SCAN+rVV10 supercell at one k-point, searched from several starting structures in PBEsol, corrected for its size, and set against HSE06's band edges", "program": "VASP 6.6.1, with our DFT code for the band edges and the permittivity, and pydefect 0.10.1 for the correction", "known_error": "Twenty-four acceptors' levels were 0.26 eV from measured ones on average, and mostly too deep; formation energies were 0.5 eV off for Schottky and Frenkel pairs, nearly all in halides, and a like calculation of neutral oxygen vacancies was 0.8 eV off."}, "notes": ["Charges from +1 to −1 were calculated, in a supercell of 55 atoms whose images lie 11.4 Å apart. There, at one mean-value k-point, away from Γ, VASP relaxed ten defect structures with PBEsol, and then, with r²SCAN+rVV10, the best at each charge that the defect held. A relaxation stops, often at its first step in the second functional, once it is predicted to gain under 4 meV more in the first or 8 meV in the second, and that gain is counted. One that runs out of steps may have up to 50 meV left. The size correction (after Kumagai and Oba) uses a static permittivity of 8 to 81 by axis.", "Only the nearest neighbours are listed, so longer bonds may be left out.", "The remaining notes are on the crystal's structure and ground state.", "r²SCAN leaves the 4f electron of trivalent Ce at the Fermi level, which can make an insulator a metal. A partly filled 4f shell has several states in r²SCAN, and a calculation can end in one that is up to 0.1 eV per atom above the lowest.", "Without spin–orbit coupling, a narrow gap in r²SCAN+rVV10 of a compound of Sb, Te, Hg or Tl can be too wide as well as too narrow."], "caution": "Some of these results are doubtful; see the notes after them.", "values": {"stable_charges": null, "transition_levels": null, "formation_energy_with_fermi_level_at_valence_band_top_eV": null, "formation_energy_with_fermi_level_in_mid_gap_eV": null}, "structure": {"cell": {"a": 6.912, "b": 11.99, "c": 6.978, "beta": 109.97}, "sites": [["Na", "4g", 0, 0.1684, 0], ["Ce", "2c", 0, 0, 0.5], ["Sb", "4h", 0, 0.3308, 0.5], ["S", "4i", 0.2452, 0, 0.2719], ["S", "8j", 0.2408, 0.17, 0.7259]], "relaxed_in": "r²SCAN+rVV10", "starting_structure": "a calculated one from the Alexandria database"}, "ground_state": {"method": "r²SCAN+rVV10", "program": "our DFT code", "energy_above_hull_meV_per_atom": 65, "magnetic_order": "none"}, "notes_on_the_results": {"notes": ["The band edges are HSE06's, by our DFT code, 1.5 eV apart. Aligned by the mean electrostatic potential, HSE06's valence-band top lies 0.17 eV below r²SCAN+rVV10's, and its conduction-band bottom 0.67 eV above r²SCAN+rVV10's, whose gap is 0.63 eV with the supercell's settings. These values leave out spin–orbit coupling, which narrows the ground state's gap by 0.10 eV. Unless it is said below, a deep level stays put while those edges move, so its depth changes by that edge's shift.", "The defect's levels aren't settled, since at a charge of 0 a run didn't finish or didn't settle.", "The study goes on without counting those runs of the defect, so none of the numbers below is settled. That leaves no calculated state at a charge of 0, though one there may be stable. It may lie far lower, so any formation energy below may be far too high, and any charge beyond those that were calculated is a guess. As the Fermi level rises through the gap, the defect's charge goes from 0 to −1. (0/−1) isn't settled: at a charge of 0, a state that holds its hole may be missing. It isn't known whether the defect can turn positive.", "At a charge of −1, it has 6 S at 2.71 to 2.76 Å, where Ce had 6 S at 2.69 to 2.76 Å.", "Formation energy, not settled: −0.31 eV with the Fermi level in mid-gap (0.42 eV or less at the valence-band top and −1.04 eV at the conduction-band bottom), under the conditions of growth that favour the defect most, with chemical potentials, counted from the elements at 0 K, of −6.10 eV for Y and −6.11 eV for Ce, in equilibrium with solid CeS₂ from the Materials Project, solid NaSbS₂ from the Materials Project, solid CeS₃ (structure by analogy), solid Sb₂S₃ from the Materials Project and solid NaYS₂ from the Materials Project. Where the energy is below zero, the defect would form until it had moved the Fermi level. These energies put the crystal 65 meV per atom above its competing phases of other formulas, so it is taken as level with them, which narrows the chemical potentials' range or fixes them.", "At a charge of 0 at least one starting structure didn't settle, or rearranged the whole cell, and is left out. Much of the conduction-band bottom lies on Ce, whose 4f levels r²SCAN+rVV10 misplaces, so the defect's levels are less sure than usual. Not every starting structure settled in the search for a distortion that traps a hole at a charge of −1, so a lower state at a charge of 0 may have been missed.", "These further numbers aren't settled. With a calculated band mass of 0.81 free-electron masses, a hydrogen-like model would bind the hole at a charge of 0 by roughly 0.011 eV.", "The remaining notes are on the crystal's structure and ground state.", "Its Ce comes out tetravalent, with no moment, which is doubtful in a compound without N, O, F or Cl: in our tests Ce was trivalent in all 30 such compounds that had a gap and a measured structure, though most of their formulas ask for that. So the real crystal, if it exists, may have moments on Ce, and then a narrower gap or none, whatever the method's usual error."]}, "run_times": {"this_property": ["Our DFT code, r²SCAN single point, 2 runs (11 atoms): 11 s (36 k-points) and 69 s (160 k-points) on 4 vCPUs (Intel Xeon).", "Our DFT code, r²SCAN single point with band energies (11 atoms, 100 k-points, bands at 150 k-points): 18 s on 16 vCPUs (Intel Xeon).", "Our DFT code, r²SCAN single point with band energies, 2 runs (11 atoms): 17 s (80 k-points, bands at 4 k-points) and 19 s (100 k-points, bands at 20 k-points) on 4 vCPUs (Intel Xeon).", "Our DFT code, HSE06 single point (11 atoms, 4×4×4 k-mesh): 2.4 min on 16 vCPUs (Intel Xeon).", "Our DFT code, r²SCAN DFPT Γ-point phonons, permittivity and Born charges with their ground state (11 atoms, 160 k-points, 640-point k-mesh for the field's response in a reduced basis, 1,920-point k-mesh for the sum of the electric susceptibility): 36 min on 16 vCPUs (Intel Xeon).", "pydefect, finite-size charge corrections, 14 runs: 2 to 6 s each on 4 vCPUs, summing to 40 s.", "Its runs, timed or not, include those on the perfect crystal, and any on an element, but not those behind its hull of competing phases."]}}